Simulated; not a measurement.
{"material": "amorphous SiO₂/largely crystalline HfO₂ with an oxide layer of 75% Nb and 25% Sn", "family": "dipole layers between amorphous silica and largely crystalline hafnia", "design": {"dopant": "Nb", "codopant": "Sn", "share": 25}, "added_cations_1e14_per_cm2": {"Nb": 5.44, "Sn": 1.81}, "method": "Learned potentials made this structure. NEP89 quenched the two films, and PET-MAD relaxed them, and then, with every mass set to 25 u, melted the middle of the stack at 5000 K, held it at 3200 K for 4.5 ps, cooled it to 1400 K in 9 ps and then to 100 K, and relaxed it. r²SCAN at 500 eV (PAW, Γ point, dipole correction) then relaxed it for up to 12 steps, towards 0.12 eV/Å. Atoms tagged 0 stayed where the potentials put them, and those tagged 2 moved as one body. The undoped stacks' and crystalline oxides' values were calculated beforehand in the DFT code, with the same PAW files. A threshold shift is the vacuum step of a blank, which is the same stack with a layer of HfO₂, less this stack's.", "check_against_measurements": "This method missed its check: for six elements, differences between mean shifts were 0.32 V off, where 0.25 was allowed and predicting no change gives 0.44. That supports a large change's direction, and not its size. The other quantities are unchecked. No measured shift was compared for Nb. No measured shift was compared for Sn.", "limits": "There is no silicon channel, gate metal or fixed charge, and the layer was put at the interface by hand. The potentials have no explicit long-range electrostatics. PET-MAD's energies favour large dipoles more than r²SCAN's do, so it probably exaggerates differences between layers. The slab's free faces can set its gap. The melt's height is fixed by an assumed volume for each oxide, which the added thickness mostly repeats.", "note": "This is one small glass. Its step scatters from glass to glass by 0.6 to 1.2 V, depending on the layer, so only the mean of many is a prediction. A state's shares are as the DFT code divides it among the atoms, and another division would give other shares.", "zero_of_the_shifts": "The blank only adds HfO₂ to HfO₂, which should shift nothing, yet its vacuum step lies 0.26 ± 0.05 V from that of the stack with no layer, for an unknown cause. So the zero of these shifts is unsure by about that much, and those from the blank were mostly more negative than the measured ones. This layer's mean shift is negative from the blank and positive from the stack with no layer, so the calculation doesn't show which way it moves a threshold.", "threshold_shift_of_all_cells_V": {"mean": -0.261, "standard_error": 0.077, "cells": 123, "mean_from_the_stack_with_no_layer": 0.012}, "r2SCAN": {"vacuum_step_hafnia_less_silica_eV": -0.066, "slab_gap_eV": 2.549, "highest_filled_state_shares": {"O": 0.96, "Si": 0.01, "Hf": 0.02, "Nb": 0.0, "Sn": 0.01}, "lowest_empty_state_shares": {"O": 0.47, "Si": 0.03, "Hf": 0.01, "Nb": 0.29, "Sn": 0.21}, "threshold_shift_V": -1.561, "largest_force_left_eV_per_angstrom": 0.12, "dopants": {"Nb": {"effective_coordination_number": 5.74, "oxygen_bond_angstrom": 1.986, "share_of_its_oxygens_on_Si": 0.23, "share_of_its_oxygens_on_Hf": 0.63}, "Sn": {"effective_coordination_number": 4.01, "oxygen_bond_angstrom": 1.972, "share_of_its_oxygens_on_Si": 0.38, "share_of_its_oxygens_on_Hf": 0.12}}, "Si_O_Si_bridges": 42, "oxygens_on_one_Si": 12, "O_O_bonds": 0}, "structure_from_the_learned_potentials": {"cell_angstrom": [10.5, 10.5, 30.0], "elements": "O O O Si O Si Si Si O O O O O O Si O Si Si O O O O O O Si O Si O O Si Si Si O Si O O O Si Si O O O O O O O O Si O O O Si O Si O O O O O O Si O Si O Si O Si O Si O Si O O O O O O O Hf O O O O O O Hf Hf Hf O Hf O Hf O O Hf O O O O O O O O O O Hf O O Hf O O O O Hf O Hf Hf O O O O Hf O Hf O O Hf O O O Hf Hf O O Hf Hf Hf Hf O Hf Hf O O Hf Nb Nb O O Nb Nb Nb O O O Sn O O Sn O O O O O Nb O O O O O O O", "tags": "101000111111111001111000110001010101111100111011101011100000001001110000112112112122122211111222121211211222112211112222212112211111212222212221111111111111111111111111111", "positions_angstrom": [[7.257, 9.073, 13.348], [4.009, 0.845, 5.986], [2.934, 1.066, 13.682], [4.506, 9.771, 6.1], [3.148, 3.468, 6.453], [2.521, 4.906, 7.049], [3.358, 5.834, 9.912], [8.696, 2.989, 9.437], [5.139, 10.422, 12.81], [8.37, 4.274, 12.526], [0.537, 3.89, 12.379], [3.012, 10.128, 9.473], [3.354, 7.47, 10.033], [9.096, 7.443, 12.814], [2.162, 4.161, 16.862], [4.399, 2.02, 8.346], [7.486, 9.611, 6.292], [4.258, 0.748, 9.576], [9.571, 3.846, 16.821], [3.933, 1.372, 11.057], [9.086, 8.986, 15.133], [7.993, 0.663, 6.151], [10.472, 0.589, 6.535], [8.596, 8.468, 5.878], [5.685, 8.951, 13.068], [7.371, 6.303, 10.939], [9.773, 7.464, 6.434], [3.448, 8.718, 5.389], [9.188, 4.302, 8.563], [3.644, 0.421, 12.41], [3.411, 1.947, 7.048], [8.953, 6.996, 11.293], [0.634, 7.739, 5.544], [0.936, 5.381, 11.911], [2.069, 1.305, 7.706], [5.527, 8.004, 11.714], [2.887, 9.512, 11.915], [8.277, 8.046, 14.076], [0.958, 6.166, 14.878], [9.41, 2.601, 10.857], [2.666, 6.396, 6.341], [0.243, 10.16, 8.931], [9.024, 8.255, 10.261], [10.158, 5.959, 11.028], [1.236, 6.233, 13.244], [9.349, 5.873, 6.361], [5.599, 10.238, 9.728], [2.598, 8.887, 10.451], [1.083, 8.314, 10.335], [8.902, 1.745, 8.429], [7.125, 3.308, 9.795], [9.834, 4.478, 7.074], [4.928, 5.556, 10.574], [9.581, 3.182, 12.408], [2.209, 5.274, 10.884], [1.863, 9.152, 7.23], [10.144, 7.732, 8.01], [6.03, 9.548, 5.519], [9.42, 3.087, 6.269], [0.948, 4.583, 7.223], [9.185, 1.55, 6.829], [3.348, 5.159, 8.407], [5.839, 6.939, 10.587], [7.209, 9.273, 7.855], [2.166, 7.961, 6.115], [9.494, 2.242, 13.727], [10.341, 8.639, 9.35], [8.233, 5.129, 18.355], [1.078, 0.036, 7.591], [4.611, 9.432, 7.698], [5.838, 8.989, 8.653], [5.655, 7.423, 9.041], [0.889, 4.218, 20.865], [1.363, 7.358, 18.568], [1.725, 4.274, 24.558], [8.607, 2.518, 18.873], [6.518, 5.83, 16.752], [4.164, 0.765, 24.608], [9.74, 0.79, 19.091], [5.942, 4.249, 20.91], [1.76, 2.527, 22.602], [8.54, 4.192, 20.644], [1.724, 0.774, 24.555], [6.976, 7.768, 24.559], [3.501, 2.875, 19.679], [5.601, 4.268, 23.085], [0.353, 4.27, 23.083], [8.269, 6.017, 24.183], [5.883, 7.791, 21.003], [7.238, 2.504, 20.453], [9.627, 0.82, 16.919], [4.749, 4.285, 18.973], [8.394, 9.644, 18.517], [4.166, 4.267, 24.609], [5.601, 0.766, 23.086], [9.414, 0.77, 24.611], [3.046, 7.824, 20.854], [1.762, 9.518, 22.601], [3.191, 9.348, 18.808], [9.417, 4.269, 24.608], [7.42, 0.901, 15.729], [0.484, 7.898, 20.956], [9.732, 2.521, 22.793], [10.13, 5.976, 19.604], [3.047, 0.631, 20.626], [8.268, 9.516, 24.184], [9.738, 9.522, 22.795], [4.484, 2.516, 22.795], [7.139, 9.507, 20.438], [6.619, 8.768, 16.477], [7.011, 6.019, 22.599], [9.736, 6.019, 22.789], [5.867, 6.098, 19.111], [4.54, 0.822, 19.254], [8.331, 7.745, 20.23], [8.924, 2.273, 15.654], [8.266, 2.518, 24.186], [4.486, 9.516, 22.793], [7.012, 9.513, 22.602], [6.976, 4.271, 24.555], [1.726, 7.767, 24.552], [4.505, 7.674, 19.472], [1.762, 6.015, 22.596], [2.31, 8.479, 17.081], [4.716, 2.321, 15.191], [4.486, 6.016, 22.792], [0.35, 0.772, 23.085], [5.862, 0.806, 20.959], [0.527, 0.694, 20.915], [5.895, 2.482, 18.93], [1.879, 9.449, 20.434], [1.826, 2.358, 20.537], [9.418, 7.767, 24.605], [0.55, 2.364, 18.977], [0.353, 7.768, 23.08], [5.604, 7.766, 23.086], [3.017, 6.016, 24.181], [3.016, 2.518, 24.184], [4.166, 7.766, 24.609], [1.642, 6.162, 20.357], [3.017, 9.515, 24.183], [7.01, 2.517, 22.602], [6.973, 0.767, 24.555], [7.35, 5.867, 20.436], [9.884, 4.091, 18.923], [5.495, 7.138, 15.83], [9.173, 7.279, 17.366], [3.456, 5.712, 19.659], [3.16, 1.326, 15.728], [8.408, 5.523, 16.437], [9.883, 7.848, 18.962], [4.815, 5.68, 14.817], [1.2, 4.627, 18.1], [7.514, 3.846, 15.403], [6.728, 4.207, 11.461], [5.651, 9.522, 19.125], [8.349, 0.678, 20.587], [5.635, 3.915, 14.73], [4.971, 8.25, 14.324], [1.452, 7.513, 15.589], [3.737, 4.297, 17.24], [4.132, 7.513, 17.167], [2.362, 10.13, 16.015], [8.097, 9.863, 16.528], [4.069, 1.057, 17.345], [7.48, 6.859, 14.841], [0.437, 9.581, 18.835], [1.912, 2.591, 16.345], [9.875, 5.885, 15.167], [1.839, 4.958, 15.491], [5.455, 3.702, 12.764]]}, "structure_after_r2SCAN": {"cell_angstrom": [10.5, 10.5, 30.0], "elements": "O O O Si O Si Si Si O O O O O O Si O Si Si O O O O O O Si O Si O O Si Si Si O Si O O O Si Si O O O O O O O O Si O O O Si O Si O O O O O O Si O Si O Si O Si O Si O Si O O O O O O O Hf O O O O O O Hf Hf Hf O Hf O Hf O O Hf O O O O O O O O O O Hf O O Hf O O O O Hf O Hf Hf O O O O Hf O Hf O O Hf O O O Hf Hf O O Hf Hf Hf Hf O Hf Hf O O Hf Nb Nb O O Nb Nb Nb O O O Sn O O Sn O O O O O Nb O O O O O O O", "tags": "101000111111111001111000110001010101111100111011101011100000001001110000112112112122122211111222121211211222112211112222212112211111212222212221111111111111111111111111111", "positions_angstrom": [[7.281, 9.018, 13.226], [4.009, 0.845, 5.986], [2.915, 1.037, 13.529], [4.506, 9.771, 6.1], [3.148, 3.468, 6.453], [2.521, 4.906, 7.049], [3.371, 5.833, 9.897], [8.706, 2.987, 9.433], [5.212, 10.47, 12.668], [8.464, 4.248, 12.449], [0.584, 3.862, 12.317], [3.006, 10.125, 9.43], [3.333, 7.462, 9.97], [9.112, 7.349, 12.697], [2.166, 4.142, 16.616], [4.399, 2.02, 8.346], [7.486, 9.611, 6.292], [4.256, 0.741, 9.534], [9.628, 3.781, 16.534], [3.927, 1.399, 10.982], [9.104, 8.851, 14.973], [7.993, 0.663, 6.151], [10.472, 0.589, 6.535], [8.596, 8.468, 5.878], [5.709, 8.984, 12.949], [7.375, 6.253, 10.882], [9.773, 7.464, 6.434], [3.448, 8.718, 5.389], [9.188, 4.302, 8.563], [3.692, 0.419, 12.301], [3.411, 1.947, 7.048], [8.952, 6.921, 11.182], [0.634, 7.739, 5.544], [0.924, 5.346, 11.794], [2.069, 1.305, 7.706], [5.523, 7.978, 11.655], [2.967, 9.486, 11.852], [8.266, 7.932, 13.932], [0.898, 6.152, 14.685], [9.484, 2.556, 10.789], [2.666, 6.396, 6.341], [0.243, 10.16, 8.931], [9.006, 8.233, 10.214], [10.156, 5.897, 10.872], [1.204, 6.27, 13.07], [9.349, 5.873, 6.361], [5.596, 10.24, 9.712], [2.606, 8.876, 10.407], [1.08, 8.324, 10.326], [8.902, 1.745, 8.429], [7.144, 3.283, 9.825], [9.834, 4.478, 7.074], [4.913, 5.546, 10.548], [9.645, 3.13, 12.328], [2.209, 5.229, 10.804], [1.863, 9.152, 7.23], [10.144, 7.732, 8.01], [6.03, 9.548, 5.519], [9.42, 3.087, 6.269], [0.948, 4.583, 7.223], [9.185, 1.55, 6.829], [3.348, 5.159, 8.407], [5.855, 6.893, 10.561], [7.209, 9.273, 7.855], [2.166, 7.961, 6.115], [9.543, 2.122, 13.583], [10.336, 8.643, 9.349], [8.159, 4.987, 18.018], [1.078, 0.036, 7.591], [4.611, 9.432, 7.698], [5.838, 8.989, 8.653], [5.655, 7.423, 9.041], [0.87, 4.106, 20.51], [1.313, 7.22, 18.244], [1.735, 4.169, 24.195], [8.608, 2.389, 18.5], [6.291, 5.468, 16.326], [4.174, 0.66, 24.245], [9.77, 0.68, 18.787], [5.959, 4.16, 20.525], [1.77, 2.422, 22.238], [8.559, 4.056, 20.302], [1.734, 0.668, 24.191], [6.987, 7.663, 24.196], [3.498, 2.787, 19.251], [5.612, 4.163, 22.722], [0.364, 4.165, 22.719], [8.28, 5.912, 23.819], [5.881, 7.699, 20.65], [7.244, 2.392, 20.093], [9.608, 0.678, 16.652], [4.801, 4.221, 18.633], [8.454, 9.491, 18.272], [4.177, 4.162, 24.246], [5.612, 0.661, 22.723], [9.425, 0.664, 24.247], [3.025, 7.702, 20.504], [1.772, 9.413, 22.237], [3.207, 9.268, 18.523], [9.428, 4.164, 24.245], [7.376, 0.762, 15.513], [0.472, 7.808, 20.583], [9.743, 2.416, 22.429], [10.046, 5.857, 19.3], [3.06, 0.555, 20.29], [8.278, 9.411, 23.821], [9.748, 9.417, 22.432], [4.495, 2.411, 22.432], [7.143, 9.402, 20.109], [6.648, 8.565, 16.318], [7.022, 5.914, 22.236], [9.746, 5.914, 22.426], [5.902, 6.052, 18.745], [4.561, 0.732, 18.92], [8.334, 7.64, 19.952], [8.884, 2.162, 15.46], [8.277, 2.413, 23.822], [4.497, 9.41, 22.429], [7.023, 9.408, 22.238], [6.987, 4.166, 24.192], [1.736, 7.662, 24.189], [4.499, 7.583, 19.145], [1.773, 5.91, 22.233], [2.171, 8.535, 16.854], [4.59, 2.435, 15.018], [4.497, 5.911, 22.429], [0.361, 0.667, 22.722], [5.872, 0.718, 20.598], [0.545, 0.581, 20.541], [5.909, 2.394, 18.56], [1.892, 9.356, 20.112], [1.864, 2.269, 20.181], [9.428, 7.662, 24.242], [0.546, 2.276, 18.648], [0.364, 7.663, 22.717], [5.615, 7.661, 22.722], [3.028, 5.911, 23.818], [3.027, 2.413, 23.82], [4.177, 7.661, 24.246], [1.641, 6.037, 19.972], [3.028, 9.41, 23.82], [7.02, 2.412, 22.239], [6.984, 0.662, 24.192], [7.38, 5.773, 20.087], [9.888, 3.969, 18.632], [5.381, 7.128, 15.588], [9.093, 7.124, 17.111], [3.487, 5.61, 19.333], [3.122, 1.289, 15.515], [8.348, 5.365, 16.146], [9.866, 7.741, 18.654], [4.634, 5.82, 14.456], [1.248, 4.58, 17.898], [7.516, 3.691, 15.166], [6.756, 4.128, 11.523], [5.678, 9.434, 18.782], [8.359, 0.585, 20.255], [5.515, 4.083, 14.834], [4.926, 8.379, 14.213], [1.35, 7.505, 15.393], [3.769, 4.328, 16.885], [4.034, 7.482, 16.89], [2.129, 10.183, 15.805], [8.078, 9.749, 16.307], [4.169, 0.823, 16.982], [7.408, 6.745, 14.635], [0.51, 9.474, 18.406], [1.92, 2.566, 16.184], [9.811, 5.826, 14.924], [1.775, 4.93, 15.264], [5.47, 3.743, 12.821]]}, "run_times": ["melt and quench of 2 cells with the learned potential PET-MAD, 64 runs (171 atoms): 3,361 to 6,929 s each on 4 vCPUs (AMD EPYC, Intel Xeon).", "r²SCAN relaxation, 128 runs (171 atoms): 155 to 892 s each on 16 vCPUs (AMD EPYC, Intel Xeon).", "HSE06 single point, 4 runs (171 atoms): 633 to 824 s each on 16 vCPUs (AMD EPYC, Intel Xeon)."]}